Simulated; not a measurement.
{"material": "amorphous As₂₈Ge₂₁S₃₀Te₂₁", "family": "infrared chalcogenide glasses", "design": {"base": "As", "second": "Te", "second_percent": 21, "third": "S", "third_percent": 30, "fourth": "Ge", "fourth_percent": 21}, "nominal_atomic_percent": {"As": 28.0, "Ge": 21.0, "S": 30.0, "Te": 21.0}, "method": "A learned potential (a NEP) cooled 6 melts of about 100 atoms (starting temperature 1200 K) at 0.7 K/ps, under 0.3 GPa, and another, PET-MAD, annealed them. r²SCAN+rVV10 then relaxed each glass's atoms and volume at 0 K. The melts were cooled under a load, which was chosen to bring six trial glasses near their measured densities. So fast a quench leaves more disorder than a real glass has, and the composition may really crystallise or unmix. The cells were relaxed in r²SCAN+rVV10 at one k-point, without spin, first by VASP and then more tightly by our DFT code, which moved a cell's atoms by up to 1.07 Å. The density, the neighbours, the spectrum and HSE06's levels are our DFT code's, of the cells as it left them. The moduli, the formation energy and any dielectric constant are VASP's, of the cells as VASP had left them. A cell counts as relaxed if no force is over 0.15 eV/Å. A learned potential proposes how the ions follow a strain or a field, and directions in which it slides are pinned. That can leave one cell's modulus a fifth too high. The moduli are Voigt's averages, an upper bound. Neighbours are counted within 0.4 Å of the sum of their covalent radii but not across four-membered rings, and their means are over the atoms. The mean bond length averages each kind of bond's median. The formation energy is from the elements' crystals and molecules, whose runs had their own cutoff and k-meshes, with no correction. The electrons' responses are plain r²SCAN's. The spectrum is our DFT code's, of independent electrons on a 2×2×2 mesh, with the empty bands raised by HSE06's shift. Tauc's line is fitted where α is 100,000 to 400,000 per cm. The index is at 1550 nm, from that spectrum alone. The index leaves out the defects' absorption, below the Tauc gap or under 0.25 eV in r²SCAN. From that cut up to the foot of the range of Tauc's fit, or to 0.2 eV above the cut if that is higher, ε₂ is capped by a curve of Tauc's form, (1 − cut/E)², which is scaled to meet the spectrum there, so that ε₂ falls to zero with no step. That shape is a choice. The index's standard error holds the cut and the cap still. A nearly gapless cell's index can be a fifth from the others'. The gap between a cell's HSE06 levels is left out where its gap at Γ in r²SCAN+rVV10 is under 0.25 eV, as such a cell may have a lower state with spin. In plain r²SCAN the mean gap of the cells whose HSE06 gaps are given is 0.69 eV at Γ, but 0.62 eV on the spectrum's mesh, so a gap at Γ can overstate a cell's band gap.", "check_against_measurements": {"summary": "Against measurements on chalcogenide films and glasses, this method's mean error, and its root-mean-square error in a change, were: density 3% low and 4% (32 cases, and 1 with no value); Young's modulus 14% low and 20% (32 cases); index 7% high and 11% (18 cases); dielectric constant κ 4% high and 24% (8 cases, and 2 with no value); Tauc gap 22% low and 29% (27 cases). Over amorphous materials of all sorts, they were 1% high and 2% for 50 bond lengths, and 1% high and 13% for 53 coordination numbers. Between like materials the Tauc gap did no better than predicting no change. There were too few cases to judge dielectric constant κ. No formation energy or thermal conductivity was compared. The check didn't have the cap on the spectrum, or our DFT code's relaxation, spectra and levels, so the errors with those are untested.", "properties": {"density": {"bar": "met", "least_change_taken_as_resolved": "10%"}, "Young's modulus": {"bar": "missed, with an error in a change of 20%, against a bar of 13% and 44% for predicting no change", "least_change_taken_as_resolved": "22%"}, "refractive index": {"bar": "missed, with an error in a change of 11%, against a bar of 3.5% and 22% for predicting no change", "least_change_taken_as_resolved": "13%"}, "mean bond length": {"bar": "missed, with an error in a change of 2.7% among films, against a bar of 2% and 22% for predicting no change", "least_change_taken_as_resolved": "4%"}, "mean coordination number": {"bar": "missed, with an error in a change of 13% (15% among films), against a bar of 10% and 69% for predicting no change", "least_change_taken_as_resolved": "17%"}}, "failed": {"Tauc gap, between like materials": "an error in a change of 29%, against a bar of 9% and 24% for predicting no change"}}, "density_g_per_cm3": {"mean": 4.195, "standard_error": 0.021, "cells": 6}, "youngs_modulus_gpa": null, "refractive_index": {"mean": 3.031, "standard_error": 0.02, "cells": 6}, "static_dielectric_constant": {"mean": 12.629, "standard_error": 0.914, "cells": 3}, "tauc_gap_ev": {"mean": 1.092, "standard_error": 0.028, "cells": 6}, "mean_coordination": {"mean": 2.71, "standard_error": 0.009, "cells": 6}, "mean_bond_length_angstrom": {"mean": 2.428, "standard_error": 0.002, "cells": 6}, "formation_energy_ev_per_atom": {"mean": -0.058, "standard_error": 0.003, "cells": 6}, "reuss_lower_bound_on_youngs_modulus_gpa": null, "neighbours": {"As": {"As": {"number": 1.44, "median_distance_angstrom": 2.495}, "Ge": {"number": 0.417, "median_distance_angstrom": 2.482}, "S": {"number": 0.452, "median_distance_angstrom": 2.271}, "Te": {"number": 0.696, "median_distance_angstrom": 2.628}}, "Ge": {"As": {"number": 0.556, "median_distance_angstrom": 2.482}, "Ge": {"number": 0.127, "median_distance_angstrom": 2.555}, "S": {"number": 2.294, "median_distance_angstrom": 2.245}, "Te": {"number": 0.897, "median_distance_angstrom": 2.62}}, "S": {"As": {"number": 0.422, "median_distance_angstrom": 2.271}, "Ge": {"number": 1.606, "median_distance_angstrom": 2.245}}, "Te": {"As": {"number": 0.929, "median_distance_angstrom": 2.628}, "Ge": {"number": 0.897, "median_distance_angstrom": 2.62}, "Te": {"number": 0.302, "median_distance_angstrom": 2.78}}}, "spectrum": {"note": "Near and below the gap it includes the defect states that so fast a quench leaves. There one cell's transition can dominate, and so coarse a mesh can exaggerate it. Points that those lowest transitions dominate are left out.", "photon_energy_ev": [0.1, 1.1, 1.6, 2.1, 2.6, 3.1, 3.6, 4.1], "epsilon_2": [0.0, 0.744, 2.069, 4.626, 6.723, 8.102, 8.899, 9.271]}, "each_cells_hse06_gap_between_levels_at_gamma_ev": [0.914, null, 1.13, 1.049, 0.881, 1.15], "hse06_shift_of_the_spectrum_ev": 0.408, "each_cells_refractive_index": [3.09, 3.059, 2.97, 3.036, 3.054, 2.974], "notes_on_the_results": {"why_null": "Values of youngs_modulus_gpa and reuss_lower_bound_on_youngs_modulus_gpa that aren't known to be sound are left out.", "remarks": ["Cell 2 gave no response to a field. As VASP had left it, its gap in r²SCAN is under 0.25 eV, which is too narrow for a finite field.", "HSE06's highest filled and lowest empty levels at Γ may be a defect's.", "HSE06's shift is how much further apart it puts the six levels on each side of the gap, on average, than r²SCAN does.", "Tauc's line is fitted to the cells' mean r²SCAN spectrum of independent electrons, raised by HSE06's shift, where α is 100,000 to 400,000 cm⁻¹.", "The cells that have a spectrum have a mean density of 4.195 g/cm³.", "The index depends on the place and the shape of its cut. With a linear ramp from 0.2 eV below the cut to 0.2 eV above it, in place of the cap, it would be 3.062."]}, "run_times": ["melt and quench on a learned NEP in LAMMPS, and an anneal on PET-MAD-S 1.6, 6 runs (100 atoms): 1,400 to 1,686 s each on 4 vCPUs (AMD EPYC).", "r²SCAN+rVV10 relaxation in our DFT code, 6 runs (100 atoms): 54 to 586 s each on 8 vCPUs (AMD EPYC, Intel Xeon).", "r²SCAN optical spectrum and HSE06 levels in our DFT code, 6 runs (100 atoms): 89 to 143 s each on 16 vCPUs (AMD EPYC)."]}